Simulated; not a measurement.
{"formula": "CaLa3Co2O8", "space_group": "Cm", "property": "electric field gradients and quadrupole couplings", "method": {"name": "r²SCAN+U (U = 2.3 eV on Co)", "program": "dft", "known_error": "In our tests on 74 crystals, none a known magnet or with a U, 83 quadrupole couplings lay typically 10% from the measured ones, but small ones can be far off, and in four salts with nearly degenerate d orbitals Fe's Mössbauer splittings were mostly 1.6 to 3 times too large."}, "notes": ["The gradients are for atoms at rest. Vzz is the tensor's principal value of largest size. A coupling is the size of eQVzz/h, for the isotope's tabulated quadrupole moment Q (Stone, IAEA, INDC(NDS)-0833, 2021). A site's number counts its element's sites in the structure's order.", "The gradients are those of the magnetic state, whose order, uneven filling of the orbitals or slight distortion can give a site a gradient or an asymmetry that the structure's symmetry forbids. Where it makes a site's atoms differ, the largest is given. An NQR line leaves out the hyperfine field of that order, which would split it.", "The remaining notes are on the crystal's structure and ground state.", "In our tests on oxides, the gap in r²SCAN with a U missed measured ones by 0.5 eV on average, and was about as often too wide as too narrow.", "r²SCAN+U can choose the wrong magnetic order, or give one to a crystal that really has none.", "With a U, an order of the d orbitals can distort a crystal far more than it really does."], "caution": "Some of these results are doubtful; see the notes after them.", "structure": {"cell": {"a": 12.599, "b": 5.347, "c": 5.493, "beta": 90.51}, "sites": [["Ca", "2a", 0, 0, 0], ["La", "2a", 0.2161, 0, 0.4985], ["La", "2a", 0.4979, 0, 0.4685], ["La", "2a", 0.7189, 0, 0.975], ["Co", "2a", 0.3629, 0, 0.9847], ["Co", "2a", 0.8639, 0, 0.4853], ["O", "2a", 0.0363, 0, 0.4276], ["O", "2a", 0.1846, 0, 0.9358], ["O", "2a", 0.5344, 0, 0.029], ["O", "2a", 0.6807, 0, 0.5301], ["O", "4b", 0.3464, 0.2541, 0.2421], ["O", "4b", 0.372, 0.2561, 0.7305]], "relaxed_in": "r²SCAN+U (U = 2.3 eV on Co)", "starting_structure": "a calculated one from the Materials Project"}, "values": {"sites": {"Ca": {"Vzz_1e21_V_per_m2": -2.6, "asymmetry": 0.34, "isotope": "43Ca", "quadrupole_coupling_size_MHz": 2.57, "highest_NQR_line_MHz": 0.544}, "La1": {"Vzz_1e21_V_per_m2": -15.2, "asymmetry": 0.13, "isotope": "139La", "quadrupole_coupling_size_MHz": 75.6, "highest_NQR_line_MHz": 16.2}, "La2": {"Vzz_1e21_V_per_m2": -14.4, "asymmetry": 0.01, "isotope": "139La", "quadrupole_coupling_size_MHz": 71.5, "highest_NQR_line_MHz": 15.3}, "La3": {"Vzz_1e21_V_per_m2": -15.3, "asymmetry": 0.21, "isotope": "139La", "quadrupole_coupling_size_MHz": 76.3, "highest_NQR_line_MHz": 16.3}, "Co1": {"Vzz_1e21_V_per_m2": 9.39, "asymmetry": 0.96, "Vzz_axis": "at 52° to its shortest bond (to O)", "isotope": "59Co", "quadrupole_coupling_size_MHz": 95.4, "highest_NQR_line_MHz": 18.4}, "Co2": {"Vzz_1e21_V_per_m2": -10.8, "asymmetry": 0.89, "Vzz_axis": "at 67° to its shortest bond (to O)", "isotope": "59Co", "quadrupole_coupling_size_MHz": 110, "highest_NQR_line_MHz": 21.5}, "O1": {"Vzz_1e21_V_per_m2": -1.02, "asymmetry": 0.47, "isotope": "17O", "quadrupole_coupling_size_MHz": 0.633, "highest_NQR_line_MHz": 0.183}, "O2": {"Vzz_1e21_V_per_m2": -1.21, "asymmetry": 0.82, "isotope": "17O", "quadrupole_coupling_size_MHz": 0.751, "highest_NQR_line_MHz": 0.204}, "O3": {"Vzz_1e21_V_per_m2": -0.88, "asymmetry": 0.65, "isotope": "17O", "quadrupole_coupling_size_MHz": 0.543, "highest_NQR_line_MHz": 0.152}, "O4": {"Vzz_1e21_V_per_m2": -1.11, "asymmetry": 0.56, "isotope": "17O", "quadrupole_coupling_size_MHz": 0.685, "highest_NQR_line_MHz": 0.195}, "O5": {"Vzz_1e21_V_per_m2": 7.09, "asymmetry": 0.16, "isotope": "17O", "quadrupole_coupling_size_MHz": 4.39, "highest_NQR_line_MHz": 1.31}, "O6": {"Vzz_1e21_V_per_m2": 7.66, "asymmetry": 0.13, "isotope": "17O", "quadrupole_coupling_size_MHz": 4.74, "highest_NQR_line_MHz": 1.42}}}, "ground_state": {"method": "r²SCAN+U", "program": "dft", "energy_above_hull_meV_per_atom": 11, "magnetic_order": "antiferromagnetic"}, "notes_on_the_results": {"notes": ["By Löwdin's projections, Co1's d orbitals hold 7.22 electrons, and dxy + dx²−y² − (dxz + dyz)/2 − dz² is +0.39, with z along the axis of Vzz; Co2's d orbitals hold 7.16 electrons, and dxy + dx²−y² − (dxz + dyz)/2 − dz² is −0.53, with z along the axis of Vzz. These counts move charge from anions to cations, so they compare only between sites with like neighbours, and to about 0.03 electron. A positive imbalance makes Vzz more positive, but uneven p orbitals, which aren't counted, often outweigh it.", "Where the asymmetry is near 1, Vzz's sign and axis say little.", "The remaining notes are on the crystal's structure and ground state.", "The crystal's relaxation began in space group Amm2 with 14 atoms in the primitive cell, and didn't keep that symmetry.", "The electrons with a U may settle in several states, and this is the lowest that a search found in this cell."]}, "run_times": {"this_property": ["r²SCAN+U single point with electric field gradients (28 atoms, 100 k-points, spin-polarised): 66 s on 16 vCPUs (AMD EPYC).", "r²SCAN+U single point (28 atoms, 100 k-points, spin-polarised): 75 s on 16 vCPUs (AMD EPYC).", "Together these used 38 vCPU-minutes."]}}